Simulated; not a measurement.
{"formula": "CsHSeO4", "space_group": "P2_1/c", "property": "dielectric response", "method": {"name": "r²SCAN perturbation theory, at 0 K", "program": "dft"}, "notes": ["Any group that turns in the real crystal, and would add to the static permittivity, is held here in one orientation.", "The indices and the reflectance, at normal incidence, hold well below the gap and above the vibrations, and the polarisability is by Clausius and Mossotti's relation. A single permittivity is a mean over directions, and the single index and the reflectance follow from the mean electronic permittivity. The principal indices are listed lowest first, and the birefringence is their spread.", "Tensors have x along a and y in the plane of a and b, and a Born tensor is that of the atom at its site's listed position, with a row for each direction of the field. An element's sites are numbered in the structure's order.", "The listed frequencies are harmonic, at Γ and transverse, with each degenerate set given once. Stability away from Γ wasn't calculated.", "The remaining notes are on the crystal's structure and ground state.", "The gap in r²SCAN is typically 20 to 30% too narrow, by our tests."], "caution": "Some of these results are doubtful; see the notes after them.", "structure": {"cell": {"a": 8.008, "b": 8.534, "c": 7.765, "beta": 111.24}, "sites": [["Cs", "4e", 0.2082, 0.1285, 0.2075], ["H", "4e", 0.3915, 0.7065, 0.9656], ["Se", "4e", 0.2548, 0.627, 0.2237], ["O", "4e", 0.1097, 0.734, 0.6396], ["O", "4e", 0.1779, 0.0177, 0.8078], ["O", "4e", 0.3516, 0.5671, 0.0817], ["O", "4e", 0.4358, 0.7097, 0.4003]], "relaxed_in": "r²SCAN", "starting_structure": "a calculated one from the Materials Project"}, "values": {"static_permittivity": 5.75, "electronic_permittivity": 2.43, "ionic_permittivity": 3.32, "refractive_index": 1.56, "principal_refractive_indices": [1.537, 1.561, 1.58], "birefringence": 0.043, "reflectance_below_the_gap": 0.048, "electronic_polarisability_Å3_per_formula_unit": 9.54, "static_permittivity_tensor": [[5.37, 0, -0.69], [0, 5.62, 0], [-0.69, 0, 6.26]], "electronic_permittivity_tensor": [[2.42, 0, -0.07], [0, 2.44, 0], [-0.07, 0, 2.43]], "born_charges_e": [{"site": "Cs", "mean": 1.37, "tensor": [[1.39, 0, 0.02], [-0.06, 1.41, 0.02], [0.05, -0.04, 1.32]]}, {"site": "H", "mean": 0.78, "tensor": [[0.5, 0.41, -0.34], [0.4, 0.9, -0.45], [-0.61, -0.87, 0.94]]}, {"site": "Se", "mean": 3.09, "tensor": [[3.06, -0.11, -0.26], [0.16, 2.99, -0.04], [-0.19, 0.18, 3.21]]}, {"site": "O1", "mean": -1.24, "tensor": [[-1.22, -0.35, -0.16], [-0.27, -1.4, -0.26], [-0.16, -0.27, -1.09]]}, {"site": "O2", "mean": -1.24, "tensor": [[-1.15, 0.27, 0.24], [0.31, -1.51, -0.31], [0.23, -0.23, -1.07]]}, {"site": "O3", "mean": -1.41, "tensor": [[-1.5, 0.03, 0.6], [-0.01, -1.14, 0.04], [0.73, 0.12, -1.6]]}, {"site": "O4", "mean": -1.35, "tensor": [[-1.09, 0.05, -0.12], [0, -1.25, -0.56], [-0.05, -0.88, -1.72]]}], "infrared_active_frequencies_cm-1": [43, 49, 56, 63, 67, 70, 71, 77, 79, 91, 91, 104, 115, 174, 179, 289, 301, 319, 356, 357, 372, 383, 384, 406, 428, 693, 701, 831, 859, 885, 891, 905, 911, 938, 946, 1286, 1286, 2806, 2890], "permittivity_that_each_adds": [0.11, 0.03, 0.1, 0.03, 0.35, 0.43, 0.11, 0.33, 0.54, 0.1, 0.08, 0.09, 0.01, 0.02, 0.3, 0.0, 0.0, 0.01, 0.17, 0.0, 0.01, 0.07, 0.0, 0.09, 0.01, 0.0, 0.05, 0.04, 0.0, 0.0, 0.03, 0.0, 0.05, 0.06, 0.01, 0.01, 0.0, 0.04, 0.02], "other_optical_frequencies_cm-1": [35, 39, 40, 43, 47, 49, 56, 62, 64, 71, 79, 81, 84, 90, 104, 112, 172, 176, 292, 296, 314, 358, 361, 381, 386, 391, 410, 421, 696, 696, 826, 854, 892, 892, 905, 922, 930, 950, 1287, 1290, 2804, 2898], "highest_polar_longitudinal_frequency_cm-1": 2923}, "ground_state": {"method": "r²SCAN", "program": "dft", "energy_above_hull_meV_per_atom": 0, "magnetic_order": "none"}, "notes_on_the_results": {"notes": ["Of the 3.32 that the ions add to the mean permittivity, 0.54 comes from the vibration at 79 cm⁻¹ (kinetic energy 41% Cs, 38% O and 21% Se), 0.43 from that at 70 cm⁻¹ (51% O, 30% Cs and 19% Se) and 0.35 from that at 67 cm⁻¹ (53% O, 35% Cs and 11% Se). The lowest vibration that adds 0.1 or more is at 43 cm⁻¹ (69% Cs, 20% O and 11% Se), and adds 0.11. The polar vibrations' mean frequency, weighted by what each adds and taken over inverse squares, is 83 cm⁻¹.", "The lowest optical vibration's kinetic energy is 64% Cs, 18% Se and 18% O, and the highest one's 93% H.", "A proton lies in a short hydrogen bond, which harmonic vibrations describe poorly.", "The structure's symmetry forbids piezoelectricity."], "on_the_method": {"known_error": "In our tests against measurements, in r²SCAN, electronic permittivities of main-group and closed-shell compounds were typically 4% too high (65 crystals), and static ones under 20 were 4% off (85, mostly measured at room temperature), but no tested crystal was molecular or hydrogen-bonded."}}, "run_times": {"this_property": ["r²SCAN DFPT Γ-point phonons, permittivity and Born charges with their ground state (28 atoms, 3×3×3 k-mesh, further k-points of its own for the field's response): 77 s on 16 vCPUs (AMD EPYC)."]}}